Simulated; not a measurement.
{"formula": "BaCu2SiSe3S", "space_group": "P1", "property": "band gap under pressure", "method": {"name": "r²SCAN+rVV10, from cells of slightly less and more volume with the shape and atoms relaxed, at 0 K", "program": "dft", "known_error": "In our tests of r²SCAN on nine mostly stiff crystals without moments, the gap's dE/d ln V was on average 1.0 eV from the measured one and its dE/dP 7 meV per GPa, though a soft crystal's error per GPa can be many times that."}, "notes": ["The remaining notes are on the crystal's structure and ground state.", "r²SCAN+rVV10 puts Cu's and Ag's filled d levels too high, so such a compound's gap is typically 0.6 to 1.1 eV too narrow, and can close."], "caution": "Some of these results are doubtful; see the notes after them.", "structure": {"cell": {"a": 6.351, "b": 6.191, "c": 6.464, "alpha": 78.85, "beta": 61.42, "gamma": 59.36}, "sites": [["Ba", "1a", 0, 0, 0], ["Cu", "1a", 0.4793, 0.2939, 0.5899], ["Cu", "1a", 0.3563, 0.7607, 0.3966], ["Si", "1a", -0.0136, 0.5081, 0.516], ["Se", "1a", 0.3698, 0.4806, 0.1876], ["Se", "1a", 0.5993, 0.852, 0.513], ["Se", "1a", 0.9336, 0.1719, 0.5038], ["S", "1a", 0.0267, 0.5196, 0.8213]], "relaxed_in": "r²SCAN+rVV10", "starting_structure": "a calculated one from the Open Quantum Materials Database"}, "values": {"gap_slope_with_pressure_meV_per_GPa": 4.7, "gap_slope_with_log_volume_eV": -0.18, "least_direct_gap_slope_with_log_volume_eV": -0.18, "hydrostatic_bulk_modulus_GPa": 37.7}, "ground_state": {"method": "r²SCAN+rVV10", "program": "dft", "energy_above_hull_meV_per_atom": 51, "band_gap_eV": 1.37, "magnetic_order": "none"}, "notes_on_the_results": {"notes": ["With 2% less and more volume (steps of 0.02 in ln V), and the shape and atoms relaxed, the pressure changes by +0.79 and −0.71 GPa, which is a bulk modulus of 37.7 GPa. Each 1% of volume changes a by 0.17%, b by 0.22% and c by 0.51%, and the angles too.", "The r²SCAN+rVV10 gap changes by +6 meV when squeezed and by −1 meV when stretched, so dE/d ln V is −0.18 eV and dE/dP is 4.7 meV per GPa. The two sides differ, so that slope is rough.", "The gap stays direct, so the least direct gap has nearly the same slope.", "A slope of under 1 eV in the volume is within the method's error, so even its sign is unsure.", "The remaining notes are on the crystal's structure and ground state.", "The crystal's relaxation moved far from the starting structure."]}, "run_times": {"this_property": ["r²SCAN+rVV10 relaxation in a fixed cell, 11 runs (8 atoms, 6×6×6 k-mesh): from 19 s (3 steps) to 65 s (7 steps) on 16 vCPUs (AMD EPYC), summing to 7.9 min.", "r²SCAN+rVV10 single point with band energies, 3 runs (8 atoms, 4×4×4 k-mesh, bands at 106 k-points): 13 to 16 s each on 16 vCPUs (AMD EPYC), summing to 45 s.", "Together these used 2.3 vCPU-hours."]}}